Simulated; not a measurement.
{"formula": "CuHgPO4", "space_group": "C2/m", "property": "magnetic ordering temperature, exchange couplings and magnons", "method": {"name": "r²SCAN fit to collinear orders' energies, with a classical Monte Carlo", "program": "The DFT code and UppASD 6.0.2", "known_error": "Our tests had too few crystals with such spins to give its error."}, "notes": ["These values belong to the calculated collinear order, which may well not be the real one, and another order would have others.", "The couplings are from the energies of collinear orders, with the relaxed crystal held. 16 runs were made, in cells of up to 28 atoms. The k-meshes have 24 to 63 points.", "This fit gave KCuF₃ five times its measured temperature, so with spins on Cu its temperatures may be far too high.", "The model leaves out anisotropy, which can hold a collinear order against a small gain.", "The Curie–Weiss temperature is much rougher than an ordering temperature, and can have the wrong sign where couplings compete.", "A coupling's neighbours are the number of such pairs that an atom of its first site has, on average.", "With the same couplings, quantum spins S would have mean-field and Curie–Weiss temperatures (S + 1)/S times as large as these classical ones.", "The values leave out spin–orbit coupling.", "The remaining notes are on the crystal's structure and ground state.", "r²SCAN binds monovalent Cu in oxides too weakly against divalent Cu and the metal, by about 0.1 eV for each Cu atom in our test against measurement. So it makes Cu₂O unstable against CuO and Cu, though the real one is stable.", "r²SCAN can choose the wrong magnetic order, or give one to a crystal that really has none."], "caution": "Some of these results are doubtful; see the notes after them.", "values": {"neel_temperature_K": null, "mean_field_temperature_K": null, "curie_weiss_temperature_K": -92, "model_keeps_the_order": false, "magnon_bandwidth_meV": null, "mean_spins_with_what_they_induce_μB": {"Cu": 1.0}, "chief_couplings": [{"pair": "Cu–Cu", "distance_Å": 2.89, "neighbours": 1, "spins": "opposed", "J_meV": -2.0}, {"pair": "Cu–Cu", "distance_Å": 4.91, "neighbours": 2, "spins": "half opposed", "J_meV": 0.6}, {"pair": "Cu–Cu", "distance_Å": 5.22, "neighbours": 4, "spins": "half opposed", "J_meV": -1.1}, {"pair": "Cu–Cu", "distance_Å": 6.13, "neighbours": 2, "spins": "opposed", "J_meV": -9.2}, {"pair": "Cu–Cu", "distance_Å": 6.78, "neighbours": 2, "spins": "parallel", "J_meV": -0.02}]}, "structure": {"cell": {"a": 8.45, "b": 6.129, "c": 8.205, "beta": 114.79}, "sites": [["Cu", "4i", 0.1502, 0, 0.1711], ["Hg", "4i", 0.4438, 0, 0.6214], ["P", "4i", 0.2323, 0, 0.8429], ["O", "4i", 0.0336, 0, 0.7484], ["O", "4i", 0.2993, 0, 0.0478], ["O", "8j", 0.189, 0.3059, 0.2224]], "relaxed_in": "r²SCAN", "starting_structure": "a calculated one from the Alexandria database"}, "ground_state": {"method": "r²SCAN", "program": "dft", "energy_above_hull_meV_per_atom": 21, "magnetic_order": "antiferromagnetic"}, "notes_on_the_results": {"notes": ["They are fitted to E = −Σ J e·e over pairs of unit vectors, so a positive J favours parallel spins. There are 7 couplings, out to 6.8 Å, which take in those of longer bonds. Of the couplings, 2 are too small to tell from none, and taken as none. The fit misses the energies by 0.02 meV per spin, where those energies span 22 meV per spin.", "All of one atom's couplings add up to: Cu +20.4 meV. In such a sum each counts as positive where it favours this order. In the model, parallel spins lie 22 meV per spin above this order, with the structure held.", "Cooled in UppASD, the model ends in a spiral or canted state, 0.10 meV per spin below this order. That gain is 1.0% of the cooled state's energy. In that state the Cu–Cu pairs at 5.22 Å that are parallel in this order have a mean cosine of −0.14, and the Cu–Cu pairs at 5.22 Å that are opposed in this order have a mean cosine of −0.02.", "In a classical Monte Carlo (UppASD) the cooled state orders at 12 K, against 79 K in mean field. Since that state isn't the collinear order that was calculated, neither of its temperatures is given as a value. In two directions or three the order has next to no stiffness against a slow twist, since its couplings are weak there, or cancel. The Monte Carlo's figure then rests on what little holds the order together, and on the shape of the sample that was simulated, so it isn't given as a value. Whether and where the real crystal orders would also depend on quantum fluctuations and on the anisotropy, which is left out.", "The remaining notes are on the crystal's structure and ground state.", "Without a U, the gap in r²SCAN of a compound with moments on an open d shell can be several times too narrow."]}, "run_times": {"this_property": ["r²SCAN single point, 14 runs (28 atoms, spin-polarised): from 11 s to 21 s (both of those: 30 k-points) on 16 vCPUs (Intel Xeon), summing to 3.4 min.", "r²SCAN single point, 2 runs (14 atoms, 63 k-points, spin-polarised): 24 to 37 s each on 4 vCPUs (Intel Xeon).", "UppASD, classical Heisenberg Monte Carlo temperature scan with the model's ground state (4 spins and 22 couplings per cell, supercells of some thousands of spins): 1.7 min on 16 vCPUs (Intel Xeon).", "Together these used 85 vCPU-minutes."]}}